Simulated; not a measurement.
{"material": "amorphous SiO₂/largely crystalline HfO₂ with an oxide layer of 75% Po and 25% La", "family": "dipole layers between amorphous silica and largely crystalline hafnia", "design": {"dopant": "La", "codopant": "Po", "share": 75}, "added_cations_1e14_per_cm2": {"La": 1.81, "Po": 5.44}, "method": "Learned potentials made this structure. NEP89 quenched the two films, and PET-MAD relaxed them, and then, with every mass set to 25 u, melted the middle of the stack at 5000 K, held it at 3200 K for 4.5 ps, cooled it to 1400 K in 9 ps and then to 100 K, and relaxed it. r²SCAN at 500 eV (PAW, Γ point, dipole correction) then relaxed it for up to 12 steps, towards 0.12 eV/Å. Atoms tagged 0 stayed where the potentials put them, and those tagged 2 moved as one body. The undoped stacks' and crystalline oxides' values were calculated beforehand in the DFT code, with the same PAW files. A threshold shift is the vacuum step of a blank, which is the same stack with a layer of HfO₂, less this stack's.", "check_against_measurements": "This method missed its check: for six elements, differences between mean shifts were 0.32 V off, where 0.25 was allowed and predicting no change gives 0.44. That supports a large change's direction, and not its size. The other quantities are unchecked. No measured shift was compared for Po.", "limits": "There is no silicon channel, gate metal or fixed charge, and the layer was put at the interface by hand. The potentials have no explicit long-range electrostatics. PET-MAD's energies favour large dipoles more than r²SCAN's do, so it probably exaggerates differences between layers. The slab's free faces can set its gap. The melt's height is fixed by an assumed volume for each oxide, which the added thickness mostly repeats.", "note": "This is one small glass. Its step scatters from glass to glass by 0.6 to 1.2 V, depending on the layer, so only the mean of many is a prediction. A state's shares are as the DFT code divides it among the atoms, and another division would give other shares.", "zero_of_the_shifts": "The blank only adds HfO₂ to HfO₂, which should shift nothing, yet its vacuum step lies 0.26 ± 0.05 V from that of the stack with no layer, for an unknown cause. So the zero of these shifts is unsure by about that much, and those from the blank were mostly more negative than the measured ones.", "threshold_shift_of_all_cells_V": {"mean": -0.697, "standard_error": 0.066, "cells": 127, "mean_from_the_stack_with_no_layer": -0.438}, "r2SCAN": {"vacuum_step_hafnia_less_silica_eV": -1.153, "slab_gap_eV": 2.994, "highest_filled_state_shares": {"O": 0.96, "Si": 0.0, "Hf": 0.04, "Po": 0.0, "La": 0.0}, "lowest_empty_state_shares": {"O": 0.45, "Si": 0.03, "Hf": 0.01, "Po": 0.5, "La": 0.01}, "threshold_shift_V": 0.137, "largest_force_left_eV_per_angstrom": 0.036, "dopants": {"La": {"effective_coordination_number": 5.27, "oxygen_bond_angstrom": 2.475, "share_of_its_oxygens_on_Si": 0.33, "share_of_its_oxygens_on_Hf": 0.83}, "Po": {"effective_coordination_number": 3.83, "oxygen_bond_angstrom": 2.102, "share_of_its_oxygens_on_Si": 0.46, "share_of_its_oxygens_on_Hf": 0.54}}, "Si_O_Si_bridges": 38, "oxygens_on_one_Si": 21, "O_O_bonds": 0}, "structure_from_the_learned_potentials": {"cell_angstrom": [10.5, 10.5, 30.0], "elements": "O Si O O O Si Si Si Si O O Si O O O O Si O O O O O O Si O Si O O O O O Si O O O O Si O O Si O O Si O Si Si O O O Si Si Si Si O Si Si O Si O O O Si Si O O O O O O O O O O Hf O O O Hf Hf Hf O O O Hf O O O O Hf Hf Hf Hf O Hf Hf O O O O O Hf Hf O O O Hf Hf Hf O O O O O O O Hf O O O O O O O Hf O O Hf Hf Hf O O Hf O O O O Hf O O O O O O Hf O O O O Po O O Po Po O La O O Po O O O Po O La O O Po", "tags": "10011101111111000001100011010111011110101011100001010001110100000111000122221112212121111111212211222121222122221112111221121212211122112211221211111111111111111111111", "positions_angstrom": [[6.674, 1.014, 14.554], [4.524, 10.298, 6.085], [1.972, 4.996, 6.631], [3.194, 0.118, 9.879], [1.34, 3.732, 10.311], [7.067, 1.85, 15.9], [3.104, 3.962, 7.201], [2.253, 6.627, 14.954], [6.367, 1.146, 12.986], [1.094, 9.077, 10.094], [9.262, 6.0, 13.165], [1.924, 10.283, 10.803], [8.21, 0.873, 16.533], [7.231, 2.506, 10.1], [4.598, 0.019, 7.723], [3.506, 0.895, 5.422], [0.924, 6.164, 7.096], [7.426, 4.479, 6.478], [9.435, 8.549, 8.795], [3.248, 7.144, 13.64], [9.186, 8.534, 16.04], [1.912, 10.171, 7.026], [0.801, 6.593, 8.665], [9.848, 1.529, 6.429], [9.595, 4.64, 16.913], [9.293, 7.429, 12.359], [3.828, 8.836, 5.861], [9.535, 2.607, 10.979], [4.62, 3.964, 6.534], [5.793, 2.621, 12.631], [3.028, 5.706, 11.107], [0.168, 7.813, 9.615], [3.237, 8.404, 8.379], [7.756, 7.878, 11.929], [0.952, 5.172, 18.392], [1.625, 5.542, 13.716], [4.262, 3.11, 12.58], [7.57, 10.186, 7.678], [7.512, 3.371, 15.599], [2.565, 8.672, 6.905], [1.128, 1.162, 11.072], [9.697, 3.078, 6.836], [0.449, 3.879, 17.473], [2.425, 9.776, 12.264], [3.799, 6.08, 12.518], [2.15, 1.126, 6.305], [9.974, 0.565, 7.742], [9.91, 5.659, 6.712], [6.497, 2.114, 7.065], [2.855, 4.327, 10.234], [7.138, 0.727, 6.495], [8.321, 1.57, 10.816], [8.919, 4.444, 7.184], [8.658, 4.427, 8.802], [4.135, 9.626, 9.008], [7.332, 4.086, 9.706], [5.329, 8.991, 9.878], [0.603, 2.678, 11.315], [6.092, 4.233, 8.68], [7.858, 2.877, 18.273], [2.488, 2.455, 7.2], [8.942, 10.105, 8.56], [6.124, 3.7, 7.137], [1.508, 7.546, 6.422], [8.492, 1.073, 5.65], [7.12, 5.138, 10.893], [8.722, 0.241, 10.013], [10.102, 7.136, 10.963], [3.309, 4.565, 8.666], [6.03, 0.002, 5.549], [0.724, 1.404, 5.572], [4.172, 4.611, 13.219], [3.538, 2.686, 22.76], [5.288, 3.803, 23.042], [0.042, 5.213, 22.56], [5.282, 5.174, 24.51], [1.783, 3.813, 20.892], [7.087, 2.891, 20.147], [7.01, 10.063, 20.099], [7.041, 1.22, 24.151], [7.039, 10.463, 22.569], [3.424, 0.46, 16.369], [1.787, 10.423, 24.523], [1.969, 9.638, 16.925], [7.036, 7.937, 22.752], [5.748, 1.33, 19.856], [6.293, 10.083, 18.12], [1.78, 9.073, 20.9], [4.514, 6.815, 16.787], [3.549, 8.275, 20.209], [10.219, 6.734, 17.425], [4.675, 0.787, 18.08], [3.527, 5.214, 22.56], [7.469, 4.609, 17.226], [8.792, 3.801, 23.044], [8.785, 5.176, 24.512], [5.651, 1.981, 16.72], [5.314, 3.741, 20.994], [8.794, 10.424, 24.521], [5.289, 10.424, 24.524], [5.286, 9.054, 23.052], [0.174, 5.088, 20.432], [3.535, 10.462, 22.568], [5.065, 6.588, 20.859], [0.041, 2.686, 22.762], [3.532, 6.465, 24.145], [1.789, 3.804, 23.048], [10.393, 8.93, 19.949], [0.04, 10.464, 22.564], [0.035, 7.938, 22.755], [5.292, 2.366, 24.571], [1.781, 7.617, 24.575], [8.948, 4.044, 20.858], [3.454, 2.067, 13.641], [8.789, 9.61, 18.616], [3.54, 1.217, 24.151], [5.515, 5.052, 16.868], [0.804, 8.316, 18.133], [8.286, 1.211, 20.133], [1.791, 2.366, 24.578], [5.286, 7.614, 24.573], [3.22, 5.561, 15.779], [3.388, 2.322, 18.508], [7.034, 6.467, 24.14], [2.832, 7.939, 16.008], [7.031, 5.212, 22.556], [9.338, 1.135, 18.299], [8.787, 9.054, 23.048], [0.041, 1.215, 24.152], [1.408, 9.703, 14.866], [2.234, 6.492, 20.614], [7.464, 8.602, 17.252], [7.043, 2.688, 22.757], [8.782, 7.616, 24.572], [5.156, 6.88, 12.078], [3.74, 3.194, 11.048], [1.784, 9.054, 23.048], [3.534, 7.937, 22.761], [5.226, 9.216, 20.912], [6.776, 7.968, 19.13], [1.785, 5.174, 24.522], [8.79, 2.367, 24.578], [8.645, 8.985, 20.998], [0.035, 6.468, 24.145], [1.319, 3.484, 16.184], [0.176, 2.72, 18.546], [5.231, 0.031, 12.639], [9.901, 8.639, 13.22], [10.443, 4.637, 14.192], [0.708, 6.564, 15.68], [8.177, 6.619, 17.325], [3.696, 5.079, 20.218], [7.147, 6.52, 20.498], [9.862, 6.786, 19.684], [3.66, 3.305, 16.107], [7.771, 0.983, 12.22], [0.25, 0.265, 16.831], [3.516, 10.386, 13.841], [6.87, 4.918, 19.25], [3.871, 7.068, 18.611], [3.265, 9.869, 18.791], [6.428, 7.18, 10.562], [5.888, 8.065, 16.194], [2.164, 1.398, 20.266], [0.69, 3.153, 12.863], [0.38, 0.327, 19.498], [9.891, 10.049, 14.88]]}, "structure_after_r2SCAN": {"cell_angstrom": [10.5, 10.5, 30.0], "elements": "O Si O O O Si Si Si Si O O Si O O O O Si O O O O O O Si O Si O O O O O Si O O O O Si O O Si O O Si O Si Si O O O Si Si Si Si O Si Si O Si O O O Si Si O O O O O O O O O O Hf O O O Hf Hf Hf O O O Hf O O O O Hf Hf Hf Hf O Hf Hf O O O O O Hf Hf O O O Hf Hf Hf O O O O O O O Hf O O O O O O O Hf O O Hf Hf Hf O O Hf O O O O Hf O O O O O O Hf O O O O Po O O Po Po O La O O Po O O O Po O La O O Po", "tags": "10011101111111000001100011010111011110101011100001010001110100000111000122221112212121111111212211222121222122221112111221121212211122112211221211111111111111111111111", "positions_angstrom": [[6.604, 0.939, 14.495], [4.524, 10.298, 6.085], [1.972, 4.996, 6.631], [3.186, 0.12, 9.856], [1.352, 3.706, 10.292], [7.098, 1.823, 15.779], [3.104, 3.962, 7.201], [2.24, 6.599, 14.844], [6.378, 1.1, 12.915], [1.095, 9.043, 10.09], [9.26, 5.973, 13.132], [1.923, 10.256, 10.777], [8.255, 0.835, 16.368], [7.23, 2.5, 10.088], [4.598, 0.019, 7.723], [3.506, 0.895, 5.422], [0.924, 6.164, 7.096], [7.426, 4.479, 6.478], [9.435, 8.549, 8.795], [3.261, 7.109, 13.563], [9.233, 8.521, 15.915], [1.912, 10.171, 7.026], [0.801, 6.593, 8.665], [9.848, 1.529, 6.429], [9.613, 4.646, 16.752], [9.285, 7.394, 12.326], [3.828, 8.836, 5.861], [9.546, 2.614, 10.924], [4.62, 3.964, 6.534], [5.815, 2.584, 12.57], [3.053, 5.673, 11.072], [0.158, 7.798, 9.608], [3.237, 8.404, 8.379], [7.752, 7.878, 11.906], [1.005, 5.165, 18.201], [1.617, 5.496, 13.623], [4.282, 3.058, 12.529], [7.57, 10.186, 7.678], [7.592, 3.316, 15.417], [2.565, 8.672, 6.905], [1.104, 1.12, 11.035], [9.697, 3.078, 6.836], [0.465, 3.883, 17.307], [2.455, 9.763, 12.223], [3.834, 6.034, 12.469], [2.15, 1.126, 6.305], [9.974, 0.565, 7.742], [9.91, 5.659, 6.712], [6.497, 2.114, 7.065], [2.863, 4.296, 10.216], [7.138, 0.727, 6.495], [8.334, 1.575, 10.797], [8.919, 4.444, 7.184], [8.658, 4.427, 8.802], [4.135, 9.626, 9.008], [7.336, 4.083, 9.703], [5.33, 8.957, 9.855], [0.61, 2.641, 11.276], [6.092, 4.233, 8.68], [7.888, 2.843, 18.08], [2.488, 2.455, 7.2], [8.942, 10.105, 8.56], [6.124, 3.7, 7.137], [1.508, 7.546, 6.422], [8.492, 1.073, 5.65], [7.144, 5.15, 10.875], [8.716, 0.232, 10.012], [10.076, 7.088, 10.926], [3.309, 4.565, 8.666], [6.03, 0.002, 5.549], [0.724, 1.404, 5.572], [4.189, 4.559, 13.176], [3.562, 2.65, 22.55], [5.312, 3.766, 22.831], [0.065, 5.176, 22.35], [5.305, 5.137, 24.3], [1.821, 3.777, 20.685], [7.108, 2.872, 19.948], [7.036, 10.028, 19.917], [7.065, 1.183, 23.941], [7.062, 10.427, 22.359], [3.482, 0.44, 16.184], [1.811, 10.387, 24.313], [2.006, 9.626, 16.806], [7.059, 7.9, 22.542], [5.763, 1.298, 19.68], [6.318, 10.071, 17.931], [1.813, 9.058, 20.703], [4.547, 6.804, 16.59], [3.577, 8.211, 20.03], [10.206, 6.75, 17.26], [4.716, 0.775, 17.925], [3.55, 5.177, 22.35], [7.48, 4.588, 17.035], [8.816, 3.765, 22.834], [8.809, 5.14, 24.301], [5.7, 2.013, 16.618], [5.327, 3.726, 20.775], [8.817, 10.388, 24.311], [5.312, 10.388, 24.314], [5.31, 9.018, 22.841], [0.192, 5.04, 20.227], [3.559, 10.426, 22.357], [5.071, 6.548, 20.662], [0.064, 2.65, 22.552], [3.556, 6.428, 23.935], [1.812, 3.768, 22.838], [10.422, 8.913, 19.778], [0.064, 10.428, 22.353], [0.058, 7.902, 22.545], [5.316, 2.33, 24.361], [1.804, 7.581, 24.365], [8.959, 4.018, 20.654], [3.493, 2.005, 13.577], [8.822, 9.596, 18.439], [3.563, 1.181, 23.941], [5.544, 5.038, 16.644], [0.831, 8.305, 17.981], [8.301, 1.189, 19.959], [1.815, 2.33, 24.368], [5.31, 7.578, 24.363], [3.191, 5.536, 15.689], [3.409, 2.309, 18.34], [7.057, 6.431, 23.93], [2.857, 7.937, 15.878], [7.055, 5.176, 22.346], [9.376, 1.121, 18.135], [8.81, 9.018, 22.837], [0.064, 1.179, 23.941], [1.465, 9.696, 14.746], [2.246, 6.465, 20.402], [7.474, 8.59, 17.072], [7.066, 2.651, 22.547], [8.806, 7.58, 24.362], [5.194, 6.83, 12.048], [3.751, 3.153, 11.005], [1.808, 9.018, 22.838], [3.558, 7.901, 22.551], [5.255, 9.171, 20.709], [6.829, 7.947, 18.95], [1.809, 5.138, 24.312], [8.813, 2.331, 24.368], [8.659, 8.928, 20.8], [0.058, 6.432, 23.935], [1.294, 3.469, 15.996], [0.177, 2.738, 18.388], [5.268, -0.014, 12.528], [9.927, 8.613, 13.151], [10.446, 4.584, 14.092], [0.715, 6.598, 15.55], [8.161, 6.596, 17.132], [3.703, 5.039, 20.035], [7.144, 6.489, 20.299], [9.849, 6.738, 19.505], [3.66, 3.272, 15.96], [7.827, 1.001, 12.223], [0.305, 0.282, 16.68], [3.593, 10.307, 13.772], [6.9, 4.899, 19.05], [3.941, 7.05, 18.416], [3.293, 9.853, 18.613], [6.449, 7.168, 10.556], [5.905, 8.076, 15.992], [2.226, 1.324, 20.148], [0.692, 3.078, 12.833], [0.406, 0.317, 19.348], [9.957, 10.017, 14.757]]}, "run_times": ["melt and quench of 2 cells with the learned potential PET-MAD, 64 runs (167 atoms): 2,121 to 5,614 s each on 4 vCPUs (AMD EPYC, Intel Xeon).", "r²SCAN relaxation, 128 runs (167 atoms): 525 to 2,650 s each on 16 vCPUs (AMD EPYC, Intel Xeon).", "HSE06 single point, 4 runs (167 atoms): 605 to 1,013 s each on 16 vCPUs (AMD EPYC)."]}